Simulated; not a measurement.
{"formula": "LaPS4", "space_group": "I4_1/acd", "property": "point defect", "of": {"defect": "Eu on La's site", "site": ["La", "8b", 0, 0.25, 0.125]}, "method": {"name": "HSE06 supercell at one k-point, with the atoms held where r²SCAN+rVV10 left them after a search in PBEsol, and corrected for its size", "program": "VASP 6.6.1, with our DFT code for the band gap and the permittivities, and pydefect 0.10.1 for the correction", "known_error": "Levels of a 4f shell weren't checked against measurement, but in r²SCAN Eu's lay 1.1 and 2.9 eV nearer the valence band, in two crystals, than an empirical model of spectra puts them."}, "notes": ["Charges from +2 to −2 were calculated, in a supercell of 48 atoms whose images lie 11.0 Å apart. There, at one mean-value k-point, away from Γ, VASP relaxed 16 defect structures with PBEsol, and then, with r²SCAN+rVV10, the best at each charge that the defect held. A relaxation stops, often at its first step in the second functional, once it is predicted to gain under 4 meV more in the first or 8 meV in the second, and that gain is counted. One that runs out of steps may have up to 50 meV left. The size correction (after Kumagai and Oba) uses a static permittivity of 9.0 to 10.7 by axis. Of two sites it is on the one that is lowest at a charge of 0, by 0.14 eV in PBEsol. Its other charges were started only there, and on another site its levels may differ.", "Each charge's spin was set by Hund's rule. An electron that might trap itself beside it wasn't sought. Only the nearest neighbours are listed, so longer bonds may be left out.", "The remaining notes are on the crystal's structure and ground state.", "The gap in r²SCAN+rVV10 is typically 20 to 30% too narrow, by our tests."], "caution": "Some of these results are doubtful; see the notes after them.", "values": {"host_band_gap_eV": 3.54, "stable_charges": [0, -1], "transition_levels": [{"charges": "0/-1", "above_valence_band_eV": 1.59, "below_conduction_band_eV": 1.94}]}, "structure": {"origin_choice": 2, "cell": {"a": 11.003, "c": 19.516}, "sites": [["La", "8a", 0, 0.25, 0.375], ["La", "8b", 0, 0.25, 0.125], ["P", "16e", 0.0363, 0, 0.25], ["S", "32g", 0.0703, 0.0017, 0.8356], ["S", "32g", 0.095, 0.112, 0.0018]], "relaxed_in": "r²SCAN+rVV10", "starting_structure": "a calculated one from the Materials Project"}, "ground_state": {"method": "r²SCAN+rVV10", "program": "our DFT code", "energy_above_hull_meV_per_atom": 0, "magnetic_order": "none"}, "notes_on_the_results": {"notes": ["VASP then ran HSE06 on three of the defect's structures and on the perfect cell, with the atoms held. Those are the states that were stable in r²SCAN or might become so, and the hybrid hasn't tested any other charge. The valence-band top is the perfect cell's highest level, moved by r²SCAN's step from its k-point to the true top, and the gap of 3.5 eV is HSE06's by our DFT code.", "As the Fermi level rises through the gap, the defect's charge goes from 0 to −1. (0/−1) lies 1.59 eV above the valence-band top and 1.94 eV below the conduction-band bottom. No positive state was found to be stable in the gap (though the crossing (+1/0) lies only 0.04 eV inside the valence band).", "Counting from the valence-band top, the study from r²SCAN+rVV10's energies, in the same gap, has (0/−1) at 1.77 eV.", "At a charge of 0, with six unpaired electrons and 96% of the atoms' spin on one Eu, it has 8 S at 2.94 to 2.99 Å, where La had 8 S at 2.98 to 3.03 Å. At a charge of −1, with seven unpaired electrons and 99% of the atoms' spin on one Eu, it has 8 S at 2.98 to 3.04 Å, where La had 8 S at 2.98 to 3.03 Å.", "Where Eu has a partly filled d or f shell, its levels are less sure, since its structures and spins are r²SCAN's, and a hybrid too can misplace such a shell. Spin–orbit coupling is left out, though it is strong in the f shell of Eu. Much of the conduction-band bottom lies on La, whose 4f levels r²SCAN+rVV10 misplaces, so the defect's levels are less sure than usual.", "HSE06 often makes so wide a gap too narrow, by a few tenths of an eV or, in the widest, by over 2 eV, so levels may lie further from one edge or both than is given, and one just inside the true gap may be missed.", "The remaining notes are on the crystal's structure and ground state.", "Learned potentials relaxed some other structures of this formula and put them higher, and DFT didn't calculate them, so one may still be lower."]}, "run_times": {"this_property": ["Our DFT code, r²SCAN single point (48 atoms, 2×2×2 k-mesh): 24 s on 4 vCPUs (AMD EPYC).", "Our DFT code, r²SCAN single point (48 atoms, 32 k-points): 17 s on 16 vCPUs (AMD EPYC).", "Our DFT code, r²SCAN single point with band energies, 4 runs (48 atoms): from 15 s (2×2×2 k-mesh, bands at 11 k-points) to 32 s (2×2×2 k-mesh, bands at 32 k-points) on 16 vCPUs (AMD EPYC), summing to 81 s.", "Our DFT code, HSE06 single point with band energies (48 atoms, 9 k-points, bands at 2 k-points): 6.1 min on 32 vCPUs (AMD EPYC).", "Our DFT code, r²SCAN DFPT Γ-point phonons, permittivity and Born charges with their ground state (48 atoms, 16 k-points, further k-points of its own for the field's response): 2.8 min on 16 vCPUs (AMD EPYC).", "pydefect, finite-size charge corrections, 19 runs: 2 to 3 s each on 4 vCPUs (AMD EPYC), summing to 41 s.", "Its runs, timed or not, include those on the perfect crystal, and the semilocal search for the defect's structures."]}}